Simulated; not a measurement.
{"formula": "Ti3Ru4Ge", "space_group": "Pmmm", "property": "Bader charges", "method": {"name": "r²SCAN, with Bader's analysis of the density", "program": "our DFT code", "known_error": "In our tests on over 100 crystals, our DFT code's and VASP's mean charges of an element differed by 0.01 e in the median, and by about 0.3 e at most, in perchlorates, where our DFT code's match a calculation with all the electrons."}, "notes": ["Sites are numbered by element in the order of the structure's list, and are given only where an element's atoms differ by 0.05 e or more.", "A Bader charge is not an oxidation state: in a salt it's usually smaller, and in an alloy it also counts how the atoms share the space.", "Our own script averages the atoms' charges, and gives any maximum of the density on a bond between two like atoms of a non-metal or metalloid to those atoms.", "Electrons between the atoms, as in an electride, count as an atom's unless the density has a maximum there."], "structure": {"cell": {"a": 3.072, "b": 4.281, "c": 8.603}, "sites": [["Ti", "1a", 0, 0, 0], ["Ti", "2r", 0, 0.5, 0.2546], ["Ru", "1f", 0.5, 0.5, 0], ["Ru", "1h", 0.5, 0.5, 0.5], ["Ru", "2s", 0.5, 0, 0.2517], ["Ge", "1c", 0, 0, 0.5]], "relaxed_in": "r²SCAN", "starting_structure": "a calculated one from the Alexandria database"}, "values": {"mean_charges_e": {"Ti": 1.47, "Ru": -1.13, "Ge": 0.1}, "charges_of_unlike_sites_e": {"Ru1": -1.38, "Ru2": -0.85, "Ru3": -1.14}, "mean_basin_volumes_Å3": {"Ti": 8.9, "Ru": 18.3, "Ge": 13.3}}, "ground_state": {"method": "r²SCAN", "program": "our DFT code", "energy_above_hull_meV_per_atom": 47, "magnetic_order": "none"}, "run_times": {"this_property": ["Our DFT code, r²SCAN single point with Bader charges (8 atoms, 704 k-points): 32 s on 4 vCPUs (AMD EPYC)."]}}